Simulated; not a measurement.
{"formula": "Zr3Fe4As4", "space_group": "Pm", "property": "magnetic moments under pressure", "method": {"name": "r²SCAN, from cells of slightly less and more volume with the shape and atoms relaxed, at 0 K", "program": "dft", "known_error": "In our tests of r²SCAN on three strongly magnetic metals, the net moment's fall with pressure was within 12% of the measured one in two of them, but three times too small in YFe₂, and in 29 crystals whose d ln m/d ln V was 1 or more, another meta-GGA found no magnetic order in half, and typically differed by a factor of two in the rest."}, "notes": ["The remaining notes are on the crystal's structure and ground state.", "r²SCAN puts the magnetic metals Cr, Fe and Co too low in energy beside many of their compounds, so one that has been made can seem unstable, most of all where that element is among its competing phases.", "r²SCAN can give a metal moments that are too large, or that the real one lacks, and can choose the wrong order."], "values": {"log_moment_slope_with_log_volume": 0.96, "hydrostatic_bulk_modulus_GPa": 117}, "structure": {"cell": {"a": 6.549, "b": 3.722, "c": 7.633, "beta": 89.94}, "sites": [["Zr", "1a", 0, 0, 0], ["Zr", "1a", 0.4917, 0, 0.8404], ["Zr", "1b", 0.5833, 0.5, 0.4938], ["Fe", "1a", 0.4387, 0, 0.2258], ["Fe", "1a", 0.9173, 0, 0.6165], ["Fe", "1b", 0.1756, 0.5, 0.717], ["Fe", "1b", 0.6698, 0.5, 0.1235], ["As", "1a", 0.2749, 0, 0.5184], ["As", "1a", 0.8136, 0, 0.3076], ["As", "1b", 0.2941, 0.5, 0.0512], ["As", "1b", 0.7977, 0.5, 0.8076]], "relaxed_in": "r²SCAN", "starting_structure": "a calculated one from the Open Quantum Materials Database"}, "ground_state": {"method": "r²SCAN", "program": "dft", "energy_above_hull_meV_per_atom": 104, "magnetic_order": "antiferromagnetic"}, "notes_on_the_results": {"notes": ["With 2% less and more volume (steps of 0.02 in ln V), and the shape and atoms relaxed, in the same magnetic order, the pressure changes by +2.44 and −2.24 GPa, which is a bulk modulus of 117 GPa. Each 1% of volume changes a by 0.34%, b by 0.30% and c by 0.36%, and the angles too.", "The integral of the spin density's size, which is 1.13 μB per atom, changes by −1.96% when squeezed and by +1.86% when stretched, so d ln m/d ln V is 0.96."]}, "run_times": {"this_property": ["r²SCAN relaxation in a fixed cell, 7 runs (22 atoms, 240 k-points, spin-polarised): from 2.2 min to 7.4 min (both of those: 5 steps) on 16 vCPUs, summing to 38 min."]}}